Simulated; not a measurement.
{"series": "Ions by the loss of NH2 from W(NH2)X, in the gas", "what_changes": "the ligand X", "about": "These values are gathered from the members' own records, and the series may have further members that aren't given here. A pair of members is compared in the methods that have both. The methods disagree on it if two put it in opposite orders, each by more than any stated margin, and it's otherwise too close to tell if one is within that margin. Signs are counted likewise. A percentage is null where the mean size is within the margin. Agreement between methods doesn't show that they're right.", "quantities": [{"quantity": "the threshold at 0 K of dissociative attachment, with the electron on what is lost, in eV", "methods_and_checks": ["A threshold is the least energy that an electron has to bring for the parts at rest, with no barrier or resonance calculated, and a negative one means that the step gives out energy. Single points in PySCF, in a triple-zeta basis with diffuse functions (quadruple zeta for CCSD(T)), on ωB97X-D3(BJ) structures, with a shared spin–orbit shift and, unless the value is vertical, zero-point energy. A member may never have been made. Each ion has the lowest form that any start reached. Other isomers weren't searched for, and may lie lower. Thresholds of attachment aren't checked against measurements."], "members": [{"member": "e⁻ + WF(NH2) → WF + NH2⁻ (X = F)", "note": "The methods disagree on the spin of WF(NH2): the quintet is lower in PBE0-D3(BJ) and r²SCAN-D4, by up to 0.37 eV. The relaxed WF(NH2) is taken as the triplet in every method. The methods disagree on the spin of WF(NH2): the singlet is lower in r²SCAN-D4, by up to 0.10 eV. The relaxed WF(NH2) is taken as the triplet in every method.", "ωB97M-V": 3.97, "PBE0-D3(BJ)": 3.63, "r²SCAN-D4": 3.48, "B2GP-PLYP-D3(BJ)": 3.97, "CCSD(T)": 3.72}, {"member": "e⁻ + WCl(NH2) → WCl + NH2⁻ (X = Cl)", "note": "The triplet of WCl(NH2) lies too close to its quintet to be sure of its spin.", "ωB97M-V": 3.52, "PBE0-D3(BJ)": 3.58, "r²SCAN-D4": 3.55, "B2GP-PLYP-D3(BJ)": 3.61, "CCSD(T)": 3.46}, {"member": "e⁻ + W(NH2)2 → W(NH2) + NH2⁻ (X = NH2, amido)", "note": "The methods disagree on the spin of W(NH2)2: the triplet is lower in ωB97M-V, by up to 0.04 eV. The relaxed W(NH2)2 is taken as the quintet in every method. The methods disagree on the spin of W(NH2): the sextet is lower in PBE0-D3(BJ) and r²SCAN-D4, by up to 0.19 eV. The relaxed W(NH2) is taken as the quartet in every method.", "ωB97M-V": 3.17, "PBE0-D3(BJ)": 3.59, "r²SCAN-D4": 3.67, "B2GP-PLYP-D3(BJ)": 3.32, "CCSD(T)": 3.16}], "agreement": {"margin": 0.05, "all methods": {"on_each_member's_sign": {"agree": 3, "disagree": 0}, "on_each_pair's_order": {"agree": 0, "disagree": 3}}, "PBE0-D3(BJ) against ωB97M-V": {"on_each_member's_sign": {"agree": 3, "disagree": 0}, "on_each_pair's_order": {"agree": 0, "disagree": 0, "too_close_to_tell": 3}, "mean_difference": 0.0467, "mean_absolute_difference_as_percent_of_the_mean_size": 7.7, "mean_absolute_difference_in_changes_between_members_as_percent_of_their_mean_size": 95.0}, "r²SCAN-D4 against ωB97M-V": {"on_each_member's_sign": {"agree": 3, "disagree": 0}, "on_each_pair's_order": {"agree": 0, "disagree": 3}, "mean_difference": 0.0133, "mean_absolute_difference_as_percent_of_the_mean_size": 9.6, "mean_absolute_difference_in_changes_between_members_as_percent_of_their_mean_size": 123.7}, "B2GP-PLYP-D3(BJ) against ωB97M-V": {"on_each_member's_sign": {"agree": 3, "disagree": 0}, "on_each_pair's_order": {"agree": 3, "disagree": 0}, "mean_difference": 0.08, "mean_absolute_difference_as_percent_of_the_mean_size": 2.3, "mean_absolute_difference_in_changes_between_members_as_percent_of_their_mean_size": 18.7}, "CCSD(T) against ωB97M-V": {"on_each_member's_sign": {"agree": 3, "disagree": 0}, "on_each_pair's_order": {"agree": 3, "disagree": 0}, "mean_difference": -0.107, "mean_absolute_difference_as_percent_of_the_mean_size": 3.0, "mean_absolute_difference_in_changes_between_members_as_percent_of_their_mean_size": 30.0}}}, {"quantity": "the threshold at 0 K of dissociative ionisation, in eV", "methods_and_checks": ["A threshold is the least energy that an electron has to bring for the parts at rest, with no barrier or resonance calculated, and a negative one means that the step gives out energy. Single points in PySCF, in a triple-zeta basis with diffuse functions (quadruple zeta for CCSD(T)), on ωB97X-D3(BJ) structures, with a shared spin–orbit shift and, unless the value is vertical, zero-point energy. A member may never have been made. Each ion has the lowest form that any start reached. Other isomers weren't searched for, and may lie lower. The check that follows covers only the members that are marked as within it. On 16 measured thresholds of dissociative ionisation (of halomethanes, three hydrides and three carbonyls), ωB97M-V is off by a mean of 0.25 eV (2.1%), which passes the limit of 3% that was set beforehand, as do its trends."], "members": [{"member": "e⁻ + WF(NH2) → WF⁺ + NH2 + 2 e⁻ (X = F)", "note": "The methods disagree on the spin of WF(NH2): the quintet is lower in PBE0-D3(BJ) and r²SCAN-D4, by up to 0.37 eV. The relaxed WF(NH2) is taken as the triplet in every method. The methods disagree on the spin of WF(NH2): the singlet is lower in r²SCAN-D4, by up to 0.10 eV. The relaxed WF(NH2) is taken as the triplet in every method.", "ωB97M-V": 12.61, "PBE0-D3(BJ)": 12.26, "r²SCAN-D4": 12.1, "B2GP-PLYP-D3(BJ)": 12.55, "CCSD(T)": 12.44}, {"member": "e⁻ + WCl(NH2) → WCl⁺ + NH2 + 2 e⁻ (X = Cl)", "note": "The triplet of WCl(NH2) lies too close to its quintet to be sure of its spin.", "ωB97M-V": 12.1, "PBE0-D3(BJ)": 12.09, "r²SCAN-D4": 12.06, "B2GP-PLYP-D3(BJ)": 12.1, "CCSD(T)": 12.09}, {"member": "e⁻ + W(NH2)2 → W(NH2)⁺ + NH2 + 2 e⁻ (X = NH2, amido)", "note": "The methods disagree on the spin of W(NH2)2: the triplet is lower in ωB97M-V, by up to 0.04 eV. The relaxed W(NH2)2 is taken as the quintet in every method.", "ωB97M-V": 10.82, "PBE0-D3(BJ)": 10.74, "r²SCAN-D4": 10.68, "B2GP-PLYP-D3(BJ)": 10.79, "CCSD(T)": 10.78}], "agreement": {"margin": 0.05, "all methods": {"on_each_member's_sign": {"agree": 3, "disagree": 0}, "on_each_pair's_order": {"agree": 2, "disagree": 0, "too_close_to_tell": 1}}, "PBE0-D3(BJ) against ωB97M-V": {"on_each_member's_sign": {"agree": 3, "disagree": 0}, "on_each_pair's_order": {"agree": 3, "disagree": 0}, "mean_difference": -0.147, "mean_absolute_difference_as_percent_of_the_mean_size": 1.2, "mean_absolute_difference_in_changes_between_members_as_percent_of_their_mean_size": 19.0}, "r²SCAN-D4 against ωB97M-V": {"on_each_member's_sign": {"agree": 3, "disagree": 0}, "on_each_pair's_order": {"agree": 2, "disagree": 0, "too_close_to_tell": 1}, "mean_difference": -0.23, "mean_absolute_difference_as_percent_of_the_mean_size": 1.9, "mean_absolute_difference_in_changes_between_members_as_percent_of_their_mean_size": 26.3}, "B2GP-PLYP-D3(BJ) against ωB97M-V": {"on_each_member's_sign": {"agree": 3, "disagree": 0}, "on_each_pair's_order": {"agree": 3, "disagree": 0}, "mean_difference": -0.03, "mean_absolute_difference_as_percent_of_the_mean_size": 0.3, "mean_absolute_difference_in_changes_between_members_as_percent_of_their_mean_size": 3.4}, "CCSD(T) against ωB97M-V": {"on_each_member's_sign": {"agree": 3, "disagree": 0}, "on_each_pair's_order": {"agree": 3, "disagree": 0}, "mean_difference": -0.0733, "mean_absolute_difference_as_percent_of_the_mean_size": 0.6, "mean_absolute_difference_in_changes_between_members_as_percent_of_their_mean_size": 8.9}}}, {"quantity": "the threshold at 0 K of dissociative attachment, with the electron on what remains, in eV", "methods_and_checks": ["A threshold is the least energy that an electron has to bring for the parts at rest, with no barrier or resonance calculated, and a negative one means that the step gives out energy. Single points in PySCF, in a triple-zeta basis with diffuse functions (quadruple zeta for CCSD(T)), on ωB97X-D3(BJ) structures, with a shared spin–orbit shift and, unless the value is vertical, zero-point energy. A member may never have been made. Each ion has the lowest form that any start reached. Other isomers weren't searched for, and may lie lower. Thresholds of attachment aren't checked against measurements."], "members": [{"member": "e⁻ + WF(NH2) → WF⁻ + NH2 (X = F)", "note": "The methods disagree on the spin of WF(NH2): the quintet is lower in PBE0-D3(BJ) and r²SCAN-D4, by up to 0.37 eV. The relaxed WF(NH2) is taken as the triplet in every method. The methods disagree on the spin of WF(NH2): the singlet is lower in r²SCAN-D4, by up to 0.10 eV. The relaxed WF(NH2) is taken as the triplet in every method.", "ωB97M-V": 3.28, "PBE0-D3(BJ)": 3.13, "r²SCAN-D4": 3.04, "B2GP-PLYP-D3(BJ)": 3.38, "CCSD(T)": 3.1}, {"member": "e⁻ + WCl(NH2) → WCl⁻ + NH2 (X = Cl)", "note": "The triplet of WCl(NH2) lies too close to its quintet to be sure of its spin.", "ωB97M-V": 2.51, "PBE0-D3(BJ)": 2.77, "r²SCAN-D4": 2.8, "B2GP-PLYP-D3(BJ)": 2.71, "CCSD(T)": 2.51}, {"member": "e⁻ + W(NH2)2 → W(NH2)⁻ + NH2 (X = NH2, amido)", "note": "The methods disagree on the spin of W(NH2)2: the triplet is lower in ωB97M-V, by up to 0.04 eV. The relaxed W(NH2)2 is taken as the quintet in every method.", "ωB97M-V": 3.32, "PBE0-D3(BJ)": 3.53, "r²SCAN-D4": 3.5, "B2GP-PLYP-D3(BJ)": 3.51, "CCSD(T)": 3.29}], "agreement": {"margin": 0.05, "all methods": {"on_each_member's_sign": {"agree": 3, "disagree": 0}, "on_each_pair's_order": {"agree": 2, "disagree": 0, "too_close_to_tell": 1}}, "PBE0-D3(BJ) against ωB97M-V": {"on_each_member's_sign": {"agree": 3, "disagree": 0}, "on_each_pair's_order": {"agree": 2, "disagree": 0, "too_close_to_tell": 1}, "mean_difference": 0.107, "mean_absolute_difference_as_percent_of_the_mean_size": 6.8, "mean_absolute_difference_in_changes_between_members_as_percent_of_their_mean_size": 50.6}, "r²SCAN-D4 against ωB97M-V": {"on_each_member's_sign": {"agree": 3, "disagree": 0}, "on_each_pair's_order": {"agree": 2, "disagree": 0, "too_close_to_tell": 1}, "mean_difference": 0.0767, "mean_absolute_difference_as_percent_of_the_mean_size": 7.8, "mean_absolute_difference_in_changes_between_members_as_percent_of_their_mean_size": 65.4}, "B2GP-PLYP-D3(BJ) against ωB97M-V": {"on_each_member's_sign": {"agree": 3, "disagree": 0}, "on_each_pair's_order": {"agree": 2, "disagree": 0, "too_close_to_tell": 1}, "mean_difference": 0.163, "mean_absolute_difference_as_percent_of_the_mean_size": 5.4, "mean_absolute_difference_in_changes_between_members_as_percent_of_their_mean_size": 12.3}, "CCSD(T) against ωB97M-V": {"on_each_member's_sign": {"agree": 3, "disagree": 0}, "on_each_pair's_order": {"agree": 2, "disagree": 0, "too_close_to_tell": 1}, "mean_difference": -0.07, "mean_absolute_difference_as_percent_of_the_mean_size": 2.3, "mean_absolute_difference_in_changes_between_members_as_percent_of_their_mean_size": 22.2}}}]}